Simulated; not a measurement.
{"formula": "CaIn5O8", "space_group": "F-43m", "property": "electric field gradients and quadrupole couplings", "method": {"name": "r²SCAN", "program": "dft", "known_error": "In our tests on 74 crystals, 83 quadrupole couplings of various elements lay typically 10% from the measured ones, and within 25% four times in five, though small ones can be far off."}, "notes": ["The gradients are for atoms at rest. Vzz is the tensor's principal value of largest size. A coupling is the size of eQVzz/h, for the isotope's tabulated quadrupole moment Q (Stone, IAEA, INDC(NDS)-0833, 2021). A site's number counts its element's sites in the structure's order.", "Spin–orbit coupling is left out, which can move the gradients at and beside In. In our tests it moved some heavy elements' by next to nothing, and Bi's in Bi₂Se₃ by over half."], "caution": "Some of these results are doubtful; see the notes after them.", "structure": {"cell": {"a": 9.276}, "sites": [["Ca", "4a", 0, 0, 0], ["In", "4c", 0.25, 0.25, 0.25], ["In", "16e", 0.6262, 0.6262, 0.6262], ["O", "16e", 0.386, 0.386, 0.386], ["O", "16e", 0.8608, 0.8608, 0.8608]], "relaxed_in": "r²SCAN", "starting_structure": "a calculated one from the Alexandria database"}, "values": {"sites": {"Ca": {"Vzz_1e21_V_per_m2": 0.0}, "In1": {"Vzz_1e21_V_per_m2": 0.0}, "In2": {"Vzz_1e21_V_per_m2": -5.01, "asymmetry": 0.0, "Vzz_axis": "along ⟨111⟩", "isotope": "115In", "quadrupole_coupling_size_MHz": 93.6, "highest_NQR_line_MHz": 15.6}, "O1": {"Vzz_1e21_V_per_m2": 3.77, "asymmetry": 0.0, "isotope": "17O", "quadrupole_coupling_size_MHz": 2.34, "highest_NQR_line_MHz": 0.701}, "O2": {"Vzz_1e21_V_per_m2": -3.69, "asymmetry": 0.0, "isotope": "17O", "quadrupole_coupling_size_MHz": 2.28, "highest_NQR_line_MHz": 0.685}}}, "ground_state": {"method": "r²SCAN", "program": "dft", "energy_above_hull_meV_per_atom": 56, "magnetic_order": "none"}, "notes_on_the_results": {"notes": ["By Löwdin's projections, In2's p orbital along the axis of Vzz holds 0.41 electrons, and the two across it 0.39 each on average. These counts move charge from anions to cations, so they compare only between sites with like neighbours, and to about 0.03 electron. In our tests an imbalance of under 0.2 electron followed the gradient poorly.", "At O1 and O2, a coarser mesh of k-points may change the gradient by up to a quarter, or by 0.04 × 10²¹ V/m² where it is small.", "The remaining notes are on the crystal's structure and ground state.", "The ground state's Fermi level lies about 2.3 eV above a gap of about 1.2 eV, with 1 electron between them for every 14 atoms, and about 0.7 eV below a gap of about 0.4 eV, with 1 hole between them for every 14 atoms."]}, "run_times": {"this_property": ["r²SCAN single point with electric field gradients, 2 runs (14 atoms): 10 s (432 k-points) and 17 s (1,024 k-points) on 4 vCPUs (AMD EPYC).", "r²SCAN single point (14 atoms, 432 k-points): 13 s on 4 vCPUs (AMD EPYC).", "Together these used 2.7 vCPU-minutes."]}}